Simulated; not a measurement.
{"formula": "Ta2VW", "space_group": "Fm-3m", "property": "optical response and colour of a metal", "method": {"name": "r²SCAN", "program": "dft", "known_error": "In our tests on 21 metals, its reflectance near 633 nm missed the measured one by 4 percentage points in the median, but by 19 to 28 in copper, TiN and AuAl₂, and in an earlier test by 38 in VN."}, "notes": ["The spectrum is that of independent particles, without local fields or spin–orbit coupling. The free electrons' damping isn't calculated, but taken as 0.1 eV. The transitions between bands are smeared by 0.1 eV, and their lifetimes, which would smooth peaks and dips, are left out.", "A reflectance is a flat surface's at normal incidence, and the colour is that of its mirror reflection in daylight. They and ε are means over polarisations. The film is free-standing and has that mean ε, and the sunlight is AM1.5G. The sphere is far smaller than the wavelength, and a value for a range is a mean over photon energy.", "These are the figures of the magnetic order that is given, and can change much with that order. The plasma energy and colour can be far off if the moments are false. Its magnetic order, with its orbitals, has less symmetry than the structure, and so adds to any difference between polarisations. Domains, or warmth, would average that part out.", "The lowest plasmon is taken as the first energy at which ε₁ rises through zero with an ε₂ under 2, or under 5 if that zero is sharp. The strongest peak of energy loss can lie far higher. Over 8 eV ε₁ often grazes zero, so the plasmon can be many eV wide, and another zero could have counted. Its energy hasn't been tested against measurement.", "The remaining notes are on the crystal's structure and ground state.", "r²SCAN can give a metal moments that are too large, or that the real one lacks, and can choose the wrong order."], "caution": "The crystal's structure or ground state is in some doubt; see the notes after the results.", "values": {"unscreened_plasma_energy_of_free_electrons_eV": 4.99, "lowest_plasmon_eV": 15.02, "interband_onset_eV": null, "reflectance_percent": {"450 nm": 49, "550 nm": 49, "633 nm": 49, "650 nm": 50}, "permittivity_at_633_nm": {"ε1": 1.7, "ε2": 17}, "interband_ε2": {"0.5 eV": 66, "0.75 eV": 45, "1 eV": 64, "1.25 eV": 41, "1.5 eV": 23, "2 eV": 17, "3 eV": 18, "5 eV": 17}, "colour_CIELAB": {"L*": 75, "a*": 1, "b*": 0, "C*": 1}, "sunlight_absorbed_by_an_opaque_piece_percent": 39, "daylight_through_a_10_nm_film_percent": 25, "width_of_hyperbolic_range_eV": null, "absorption_of_a_small_sphere_in_water_um2_per_um3": {"400 to 700 nm": 13, "700 to 1350 nm": 4.6}, "mean_interband_ε2_from_800_to_2500_nm": 46}, "structure": {"cell": {"a": 6.429}, "sites": [["Ta", "8c", 0.25, 0.25, 0.25], ["V", "4a", 0, 0, 0], ["W", "4b", 0.5, 0.5, 0.5]], "relaxed_in": "r²SCAN", "starting_structure": "a calculated one from the Alexandria database"}, "ground_state": {"method": "r²SCAN", "program": "dft", "energy_above_hull_meV_per_atom": 52, "magnetic_order": "antiferromagnetic"}, "notes_on_the_results": {"notes": ["The mean ε₁ first rises through zero at 0.87 eV, but with an ε₂ of 53 that is too damped to count as a plasmon. The lowest zero that is sharp, or has little loss, is the plasmon at 15.02 eV.", "Up to 8 eV, the mean ε₂ of the transitions between bands has a local peak of 65 at 1.0 eV. It is already over 1 at 0.3 eV, the lowest energy that is looked at, so no onset is given. A clear window, in which it stays under 1 just above the plasmon, is looked for only where the plasmon lies under 5 eV.", "The absorption of a small sphere of it in water has no strong, clear peak between 0.5 and 5 eV, but rises to 32 μm² per μm³ by 5 eV. The sphere's plasmon needs ε₁ near −3.5 and a small ε₂.", "From 0.73 eV to 1.05 eV, ε₁ is negative for one polarisation and positive for another, and that is the widest of several such stretches. But to count as hyperbolic it has to be larger in size than ε₂ in both, and no such range is 0.05 eV wide. Within that stretch it comes nearest at 0.82 eV, where ε is −14 + 51i at 44° from b and 13 + 51i at 55° from c.", "The order of its spins splits polarisations that the structure makes alike, so its contrast between polarisations and any hyperbolic range may owe something to that order, and aren't given as values.", "The remaining notes are on the crystal's structure and ground state.", "In its magnetic order, a distortion strains the crystal by up to 0.5%, which is averaged out in the structure that is given."]}, "run_times": {"this_property": ["r²SCAN single point with independent-particle optics (8 atoms, 864 k-points, 135 bands, k·p interpolation between the k-points, spin-polarised): 68 s on 16 vCPUs (AMD EPYC)."]}}